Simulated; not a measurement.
{"formula": "CeYO2Te", "space_group": "I4mm", "property": "Bader charges", "method": {"name": "r²SCAN, with Bader's analysis of the density", "program": "our DFT code", "known_error": "In our tests on over 100 crystals, our DFT code's and VASP's mean charges of an element differed by 0.01 e in the median, and by about 0.3 e at most, in perchlorates, where our DFT code's match a calculation with all the electrons."}, "notes": ["A Bader charge is not an oxidation state: in a salt it's usually smaller, and in an alloy it also counts how the atoms share the space.", "Our own script averages the atoms' charges, and gives any maximum of the density on a bond between two like atoms of a non-metal or metalloid to those atoms.", "The values leave out spin–orbit coupling.", "The remaining notes are on the crystal's structure and ground state.", "r²SCAN leaves the 4f electron of trivalent Ce at the Fermi level, which can make an insulator a metal. A partly filled 4f shell has several states in r²SCAN, and a calculation can end in one that is up to 0.1 eV per atom above the lowest.", "Beside the open 4f shell of trivalent Ce, Eu or Yb, the gap in r²SCAN usually opens at the 4f levels, and was 4 to 8 times too narrow in our tests on five oxides.", "r²SCAN can choose the wrong magnetic order, or give one to a crystal that really has none."], "caution": "The crystal's structure or ground state is in some doubt; see the notes after the results.", "structure": {"cell": {"a": 3.999, "c": 12.736}, "sites": [["Ce", "2a", 0, 0, 0], ["Y", "2a", 0, 0, 0.3217], ["O", "4b", 0, 0.5, 0.4039], ["Te", "2a", 0, 0, 0.6622]], "relaxed_in": "r²SCAN", "starting_structure": "a calculated one from the Alexandria database"}, "values": {"mean_charges_e": {"Ce": 1.98, "Y": 2.14, "O": -1.39, "Te": -1.34}, "mean_basin_volumes_Å3": {"Ce": 19.1, "Y": 14.3, "O": 13.3, "Te": 41.7}}, "ground_state": {"method": "r²SCAN", "program": "our DFT code", "energy_above_hull_meV_per_atom": 13, "magnetic_order": "ferromagnetic", "kind_of_order_is_decided_in_this_method": false}, "notes_on_the_results": {"notes": ["The remaining notes are on the crystal's structure and ground state.", "The magnetic order is undecided, since an order that lay near or below parallel spins in rougher runs has no final run on this structure.", "A distortion to a lower symmetry strains the crystal by up to 0.2% and shifts atoms by up to 0.03 Å, which is averaged out in the structure that is given."]}, "run_times": {"this_property": ["Our DFT code, r²SCAN single point with Bader charges (10 atoms, 200 k-points, spin-polarised): 3.0 min on 16 vCPUs (Intel Xeon)."]}}